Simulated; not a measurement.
{"formula": "MoPt2", "space_group": "I4/mmm", "property": "optical response and colour of a metal", "method": {"name": "r²SCAN", "program": "dft", "known_error": "In our tests on 21 metals, its reflectance near 633 nm missed the measured one by 4 percentage points in the median, but by 19 to 28 in copper, TiN and AuAl₂, and in an earlier test by 38 in VN."}, "notes": ["The spectrum is that of independent particles, without local fields or spin–orbit coupling. The free electrons' damping isn't calculated, but taken as 0.1 eV. The transitions between bands are smeared by 0.1 eV, and their lifetimes, which would smooth peaks and dips, are left out.", "A reflectance is a flat surface's at normal incidence, and the colour is that of its mirror reflection in daylight. They and ε are means over polarisations. The film is free-standing and has that mean ε, and the sunlight is AM1.5G. The sphere is far smaller than the wavelength, and a value for a range is a mean over photon energy. The dip is the lowest clear local minimum from 390 to 750 nm, and its place is only rough.", "The lowest plasmon is taken as the first energy at which ε₁ rises through zero with an ε₂ under 2, or under 5 if that zero is sharp. The strongest peak of energy loss can lie far higher. Over 8 eV ε₁ often grazes zero, so the plasmon can be many eV wide, and another zero could have counted. Its energy hasn't been tested against measurement."], "caution": "The crystal's structure or ground state is in some doubt; see the notes after the results.", "structure": {"cell": {"a": 2.756, "c": 12.017}, "sites": [["Mo", "2a", 0, 0, 0], ["Pt", "4e", 0, 0, 0.3402]], "relaxed_in": "r²SCAN", "starting_structure": "a calculated one from the Alexandria database"}, "values": {"unscreened_plasma_energy_of_free_electrons_eV": 7.0, "least_unscreened_plasma_energy_over_polarisations_eV": 4.92, "polarisation_of_plasmon_and_onset": "across c", "lowest_plasmon_eV": 13.14, "interband_onset_eV": null, "reflectance_percent": {"450 nm": 57, "550 nm": 63, "633 nm": 69, "650 nm": 69}, "permittivity_at_633_nm": {"ε1": -13, "ε2": 28}, "dip_in_reflectance": {"wavelength_nm": 450, "reflectance_percent": 57}, "interband_ε2": {"0.5 eV": 105, "0.75 eV": 76, "1 eV": 59, "1.25 eV": 44, "1.5 eV": 40, "2 eV": 26, "3 eV": 22, "5 eV": 9.6}, "plasmonic_quality_−ε1/ε2_at_633_nm": 0.48, "colour_CIELAB": {"L*": 84, "a*": 0, "b*": 5, "C*": 5}, "sunlight_absorbed_by_an_opaque_piece_percent": 29, "daylight_through_a_10_nm_film_percent": 16, "width_of_hyperbolic_range_eV": 0.0, "absorption_of_a_small_sphere_in_water_um2_per_um3": {"400 to 700 nm": 11, "700 to 1350 nm": 2.7}, "mean_interband_ε2_from_800_to_2500_nm": 62}, "ground_state": {"method": "r²SCAN", "program": "dft", "energy_above_hull_meV_per_atom": 38, "magnetic_order": "none"}, "notes_on_the_results": {"notes": ["The free electrons' plasma energy is 7.00 eV (7.8 across c and 4.9 along c). The plasmon is given for light polarised across c, where the crystal conducts best. With the transitions between bands, the lowest plasmon lies at 13.14 eV, where that polarisation's ε₁ rises through zero and ε₂, with the free electrons' part, is 1.8.", "Up to 8 eV, the mean ε₂ of the transitions between bands has a local peak of 106 at 0.5 eV. For light polarised across c, the ε₂ of the transitions between bands is already over 1 at 0.3 eV, the lowest energy that is looked at, so no onset is given. A clear window, in which it stays under 1 just above the plasmon, is looked for only where the plasmon lies under 5 eV.", "The absorption of a small sphere of it in water has no strong, clear peak between 0.5 and 5 eV, but rises to 49 μm² per μm³ by 5 eV. The sphere's plasmon needs ε₁ near −3.5 and a small ε₂.", "From 2.70 eV to 3.04 eV, ε₁ is negative for one polarisation and positive for another, and that is the widest of several such stretches. But to count as hyperbolic it has to be larger in size than ε₂ in both, and no such range is 0.05 eV wide. Within that stretch it comes nearest at 2.87 eV, where ε is −6.3 + 23i across c and 1.8 + 20i along c.", "The remaining notes are on the crystal's structure and ground state.", "The crystal lies 38 meV per atom above another structure of this formula, one from the Materials Project in space group Immm."]}, "run_times": {"this_property": ["r²SCAN single point with independent-particle optics (3 atoms, 1,600 k-points, 57 bands, k·p interpolation between the k-points): 41 s on 4 vCPUs (Intel Xeon)."]}}